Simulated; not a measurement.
{"formula": "Ba4S", "space_group": "Pm-3m", "property": "Bader charges", "method": {"name": "r²SCAN+rVV10, with Bader's analysis of an all-electron density by linearised augmented plane waves (LAPW), on the structure that was relaxed by PAW", "program": "The DFT code, after a first analysis in the DFT code", "known_error": "LAPW is used since a first analysis by PAW showed a very flat density between the atoms. There a small change of the density can create, remove or multiply the electrons outside the atoms, and the DFT code warns that even a small error or strain can change an atom's charge by over 1 e. We give no figure for LAPW's own error, and these values are for one functional, one volume and one k-mesh, and for its default basis. A larger basis can still change or remove a faint maximum."}, "notes": ["Sites are numbered by element in the order of the structure's list, and are given only where an element's atoms differ by 0.05 e or more.", "A Bader charge is not an oxidation state: in a salt it's usually smaller, and in an alloy it also counts how the atoms share the space.", "Our own script averages the atoms' charges, and gives any maximum of the density on a bond between two like atoms of a non-metal or metalloid to those atoms.", "Electrons between the atoms, as in an electride, count as an atom's unless the density has a maximum there."], "caution": "The crystal's structure or ground state is in some doubt; see the notes after the results.", "structure": {"cell": {"a": 6.363}, "sites": [["Ba", "1a", 0, 0, 0], ["Ba", "3c", 0, 0.5, 0.5], ["S", "1b", 0.5, 0.5, 0.5]], "relaxed_in": "r²SCAN+rVV10", "starting_structure": "a calculated one from the Alexandria database"}, "values": {"mean_charges_e": {"Ba": 0.48, "S": -1.56}, "charges_of_unlike_sites_e": {"Ba1": 0.02, "Ba2": 0.63}, "mean_basin_volumes_Å3": {"Ba": 52.8, "S": 37.6}, "electrons_outside_the_atoms_per_formula_unit": 0.36}, "ground_state": {"method": "r²SCAN+rVV10", "program": "dft", "energy_above_hull_meV_per_atom": 105, "magnetic_order": "antiferromagnetic"}, "notes_on_the_results": {"notes": ["The density has maxima away from the nuclei, whose 0.36 electrons per formula unit belong to no atom.", "Those maxima are faint: on the way to a nearby nucleus the density falls by at most 0.14%. The charges of a formula unit's atoms add up to the electrons outside the atoms, and so depend on them too.", "Without the faint maxima, the charge of one of Ba's sites would be about 0.12 e lower, by a rough estimate that shares each maximum equally among its nearest atoms.", "No other run in this record confirms LAPW's figures.", "The LAPW run was spin-polarised, and its cell of 10 atoms ended with an absolute magnetisation of 3.40 μB, for the first analysis's 3.40.", "The basins leave out 3% of the cell, where the density is under 0.001 electrons per bohr³ or belongs to no atom.", "The remaining notes are on the crystal's structure and ground state.", "Only some starts reach its moments, and DFT often gives such a metal moments that the real one lacks, so this one's may not be real."]}, "run_times": {"this_property": ["r²SCAN+rVV10 single point with Bader charges (10 atoms, 6×6×6 k-mesh, spin-polarised): 32 s on 16 vCPUs (AMD EPYC).", "r²SCAN+rVV10 all-electron LAPW single point with Bader charges (10 atoms, 6×6×6 k-mesh, spin-polarised): 3.9 min on 4 vCPUs (Intel Xeon).", "Together these used 24 vCPU-minutes."]}}